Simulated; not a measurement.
{"fragment": "MoO2Br2", "formula": "MoO2Br2", "covered_by": "Si*, 21 in the cell, or 16.9 a nm²", "face": "tetragonal MoSi₂(112)", "about": "Part of a network of reactions for the thermal atomic layer deposition of MoSi2 on itself. The slab was cut from the crystal at rev-vdW-DF2's lattice (a = 3.215, c = 7.867 Å), and is 8.3 Å thick, with its lowest 57% of atoms held and Si outermost. In rev-vdW-DF2 it had the lowest surface energy of 19 endings of 9 low-index faces that aren't polar, each in its smallest cell, at chemical potentials midway between those of the film's equilibria with its two neighbouring solids. In rev-vdW-DF2's tests of this slab with Cl, CO and an adatom, a finer k-mesh than the energies' moved an energy of adsorption by up to 0.02 eV (1.8%), a wider cell (where the site was the same) by 0.03 eV (2.3%), and more held layers by 0.09 eV (7.4%), where the percentages are of those energies' mean size. Its outer atoms shift off their symmetric places, in patterns that lie within 0.02 eV a cell of one another. The film is taken to be this form of the crystal, though it may grow in another, or be amorphous.", "method": "Plane-wave PAW DFT in our DFT code. rev-vdW-DF2 made the structures and vibrations, from starts that learned potentials proposed, and r²SCAN+rVV10, optB88-vdW and RPBE are single points on those structures. optB88-vdW is close kin to rev-vdW-DF2, so their agreement shows little. RPBE has no dispersion, so it binds large fragments too weakly, to the slab and to each other. A star marks what is adsorbed. Energies are electronic, with no zero-point energy unless they say so. PET-MAD ran with D3 dispersion. The slab is Mo24Si60, with its lowest 48 atoms held, in a cell of 1.24 nm² by 27.5 Å, with a dipole correction. Its k-mesh is 2×2 shifted for structures and 3×3 for energies, which are extrapolated from a Gaussian smearing of 0.2 eV. Each energy had a search for lower electronic states. rev-vdW-DF2's also tested for a magnet, and the other methods have spin only where it found one. In a bond or a structure the slab's atoms are marked (s) and the layer's (l), and z is from the slab's highest atom under the layer alone. Atoms count as bonded within 1.22 times the sum of their covalent radii plus 0.1 Å, and hollows of different stacking aren't told apart. Wavenumbers are with the slab held still, so by the reduced mass the stretch of a bond to one of its atoms is too low, by up to about half where that atom is much the lighter. The layer is held still too, so the stretch of a heavy atom's bond to one of its light atoms can be several times too low. The layer serves as the surface. Its atoms stay near their places in the lowest arrangement found in which all touch the slab, and none of the slab's moves by over about 1.8 Å. Each energy is taken against that layer alone. Whatever the equation names is added to the whole layer. Whether such a layer would form, or last at a process's temperature, isn't tested here.", "the_layer_alone_in_rev-vdW-DF2": {"copies_by_their_bonds": {"Si to 1 Si": 10, "Si to 1 Mo and 2 Si": 5, "Si to 1 Mo and 3 Si": 2, "no bond to the slab": 2, "Si to 1 Mo and 1 Si": 1, "Si to 1 Mo and 4 Si": 1}, "contacts_of_bonding_length_between_copies": {"Si–Si": 33}, "it_rebuilds_the_face": "It moves atoms of the slab by up to about 1.6 Å."}, "known_errors": ["Against 9 binding energies of H, O and small molecules on Ru, Rh and Ir, derived from measurements, the mean absolute error was 0.33 eV (29% of the mean size) in rev-vdW-DF2, 0.49 (43%) in r²SCAN+rVV10, 0.33 (29%) in optB88-vdW and 0.29 (25%) in RPBE. In rev-vdW-DF2, all of them were too strong. RPBE's error is mostly that of NH₃ and two alkanes, which it binds too weakly or not at all. In rev-vdW-DF2, 7 differences between them of over 0.2 eV (0.61 on average) were 25% off, and 100% had the right sign. So rev-vdW-DF2 missed our pass mark (0.2 eV and 25%, with differences under 50% off and 85% right in sign). Trends between faces are barely tested. No measured case had a halogen, a precursor or a large ligand, or was on Mo or a compound.", "In all 26 whole reactions that were checked against tabulated enthalpies (of metal halides, carbonyls and RuO₄), all four methods put the way from the gaseous precursor to the film too far uphill, by a mean 1.6 to 1.9 eV a molecule (47% to 57% of the mean size). Their spread doesn't show this error, and how it's shared among the steps is unknown.", "That check is of clean faces. Among spectators only two values were checked, water's binding among O on Ru and CO's barrier to burning among O on Rh (with 0.44 of a layer, against the measured 0.5), and the mean absolute error was 0.18 eV (20% of the mean size) in rev-vdW-DF2, 0.33 (37%) in r²SCAN+rVV10, 0.18 (21%) in optB88-vdW and 0.27 (30%) in RPBE. These are too few for a pass.", "A lower arrangement may exist. A fragment that is no step's reactant has seldom had such a start.", "Of 161 random states and tops on covered faces, a search twice as long from another seed found one lower by over 0.1 eV for 29 (18%), by 1.12 eV at most, and only a higher one for 25. It found one for 1 of the 2 that had none.", "In 14 random cases with no spin in the narrower cells, VASP's r²SCAN+rVV10 gave the saddles' heights over their two ends within 0.008 eV of this program's on average (1.0% of their mean size), and 0.04 eV at worst."], "search": "The learned potential PET-MAD relaxed 112 starts, and then 96 changes to the lowest. The starts brought the free molecule down onto the layer, and as that could bond its centre to the surface, 72 more were docked. Another learned potential relaxed the lowest again, with more starts. DFT relaxed 5 of the proposed structures.", "reaction": "MoO2Br2(g) → MoO2Br2*", "its_energy_eV": {"covered": {"rev-vdW-DF2": -2.47, "r²SCAN+rVV10": -3.0, "optB88-vdW": -2.6, "RPBE": -1.08, "range": "1.92 eV, 84% of their mean size (0.53 eV without RPBE)", "signs": "agree"}, "clean": {"rev-vdW-DF2": -3.04, "r²SCAN+rVV10": -3.33, "optB88-vdW": -3.1, "RPBE": -1.43}}, "rise_from_the_clean_face_eV": {"rev-vdW-DF2": 0.57, "r²SCAN+rVV10": 0.34, "optB88-vdW": 0.5, "RPBE": 0.34, "range": "0.23 eV, 53% of their mean size (0.23 eV without RPBE)", "signs": "agree"}, "in_rev-vdW-DF2": {"bonded": "Mo to 1 Si; O to 1 Si", "bonded_on_the_clean_face": "Mo to 1 Mo and 3 Si; Br to 1 Si; O to 1 Si (×2)", "bonds_to_the_slab_Å": {"Mo1–Si(l)": [2.61], "O5–Si(l)": [1.63]}, "own_bonds_Å": {"Mo1–Br2": 2.53, "Mo1–Br3": 2.54, "Mo1–O4": 1.67, "Mo1–O5": 1.94}, "bader_charge_e": -1.27, "bader_charges_e": {"Mo1": 1.81, "Br2": -0.49, "Br3": -0.5, "O4": -0.72, "O5": -1.37}, "work_function_eV": {"the_layer_alone": 4.59, "with_it": 5.36}, "moment_of_the_cell_μB": 0.85, "structure_Å": "Mo1 0.00 0.00 4.19; Br2 -0.45 2.49 4.26; Br3 2.42 0.51 4.79; O4 -1.03 -0.60 5.36; O5 0.72 -1.53 3.24; Si(l) -1.36 0.11 1.96; Si(l) 1.61 -1.82 1.90"}, "doubts": ["Some of these results are doubtful; see the notes after them."], "notes_on_the_results": {"doubts": ["MoO2Br2* moves distant atoms of the slab or the layer by up to 1.16 Å, so its energy may include a change of the face itself.", "In rev-vdW-DF2 3 of 5 starts of MoO2Br2* on the clean face didn't stay as they were. The lowest of those became MoO2* + 2 Br*, 1.08 eV below the given state, which may be short-lived."]}, "run_times": ["a search for a fragment's layers with the learned potential PET-MAD (113 atoms): 2,237 s on 16 vCPUs (AMD EPYC).", "anneals by molecular dynamics, and relaxations with a learned potential, and not DFT (105 atoms): 147 s on one shared H100.", "relaxations with a learned potential, and not DFT, 2 runs (105 to 110 atoms): 1 to 27 s each on one shared H100.", "rev-vdW-DF2 relaxation of a slab in our DFT code, 10 runs (105 to 110 atoms): 83 to 1,163 s each on 16 vCPUs (AMD EPYC, Intel Xeon).", "rev-vdW-DF2 single point on a slab in our DFT code, with a search for lower electronic states, 5 runs (105 atoms): 18 to 778 s each on 16 vCPUs (AMD EPYC, Intel Xeon).", "a search for a fragment's poses with the learned potential PET-MAD (110 atoms): 2,247 s on 16 vCPUs (Intel Xeon).", "r²SCAN+rVV10 single point on a slab in our DFT code, with a search for lower electronic states, 2 runs (105 atoms): 171 to 304 s each on 16 vCPUs (AMD EPYC, Intel Xeon).", "optB88-vdW single point on a slab in our DFT code, with a search for lower electronic states, 2 runs (105 atoms): 37 to 85 s each on 16 vCPUs (AMD EPYC, Intel Xeon).", "RPBE single point on a slab in our DFT code, with a search for lower electronic states, 2 runs (105 atoms): 32 to 45 s each on 16 vCPUs (AMD EPYC, Intel Xeon).", "rev-vdW-DF2 single point on a slab in our DFT code, with a search for lower electronic states, 2 runs (110 atoms): 217 to 223 s each on 32 vCPUs (AMD EPYC).", "rev-vdW-DF2 force constants of an adsorbate by finite differences in our DFT code (110 atoms): 1,013 s on 16 vCPUs (AMD EPYC).", "r²SCAN+rVV10 single point on a slab in our DFT code, with a search for lower electronic states (110 atoms): 237 s on 32 vCPUs (AMD EPYC).", "optB88-vdW single point on a slab in our DFT code, with a search for lower electronic states (110 atoms): 176 s on 32 vCPUs (AMD EPYC).", "RPBE single point on a slab in our DFT code, with a search for lower electronic states (110 atoms): 180 s on 32 vCPUs (Intel Xeon)."]}